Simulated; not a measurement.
{"formula": "CoAs3", "space_group": "Im-3", "property": "Seebeck coefficient against doping and temperature", "of": {"carriers": "electrons"}, "method": {"name": "Boltzmann equation at a constant relaxation time, on HSE06's bands with spin–orbit coupling, as our own script fitted them to its levels and r²SCAN's", "program": "The DFT code and BoltzTraP2 26.3.1", "known_error": "In our tests on 16 doped crystals with gaps under 1 eV in r²SCAN, it missed 66 measured coefficients by 20 μV/K in the median, and nine in ten by under 70."}, "notes": ["BoltzTraP2 interpolated the bands from 330 k-points that symmetry leaves distinct, and misses further points near the edges by about 7 meV.", "Each mass is that of one parabolic band with as many electrons and the same conductivity or Seebeck coefficient. Those are of the electrons alone, and count the undoped crystal's own among them.", "While one sign of carrier conducts, the coefficient depends on how the relaxation time changes with energy, and not on its length. The second set of values has scattering in proportion to the density of states, which in doped crystals missed measurements by more, nearly always falling short, and sometimes had the wrong sign.", "Doping only moves the Fermi level in the static crystal's bands, which is crude at 10²¹ per cm³. Phonon drag and polarons are left out, and whether the crystal can be so doped or so heated isn't calculated."], "caution": "Some of these results are doubtful; see the notes after them.", "structure": {"cell": {"a": 8.2}, "sites": [["Co", "8c", 0.25, 0.25, 0.25], ["As", "24g", 0, 0.1507, 0.3417]], "relaxed_in": "r²SCAN", "starting_structure": "a measured one from the Crystallography Open Database"}, "values": {"net_doping_per_cm3": [1e+18, 1e+19, 1e+20, 1e+21], "seebeck_coefficient_microvolt_per_K": {"300 K": [-759, -561, -364, -170], "600 K": [-467, -611, -418, -218], "900 K": [151, -300, -441, -248]}, "seebeck_coefficient_with_scattering_by_density_of_states_microvolt_per_K": {"300 K": [-547, -350, -165, -89], "600 K": [510, -34, -324, -177], "900 K": [252, 340, 64, -213]}, "conductivity_over_relaxation_time_1e18_per_ohm_m_s": {"300 K": [0.025, 0.25, 2.5, 23], "600 K": [0.031, 0.22, 2.2, 22], "900 K": [0.4, 0.33, 2.1, 21]}, "undoped_seebeck_coefficient_microvolt_per_K": {"600 K": 306, "900 K": 185}, "undoped_seebeck_coefficient_with_scattering_by_density_of_states_microvolt_per_K": {"600 K": 391, "900 K": 237}, "undoped_conductivity_over_relaxation_time_1e18_per_ohm_m_s": {"600 K": 0.042, "900 K": 0.46}, "undoped_carriers_of_each_sign_per_cm3": {"600 K": 2e+17, "900 K": 2.5e+18}, "fermi_level_above_the_conduction_band_bottom_eV": {"300 K": [-0.14, -0.08, -0.02, 0.05], "600 K": [-0.35, -0.23, -0.11, 0.02], "900 K": [-0.49, -0.4, -0.22, -0.03]}, "conductivity_mass_in_electron_masses": {"300 K": [1.1, 1.1, 1.1, 1.2], "600 K": [1.3, 1.3, 1.3, 1.3], "900 K": [1.3, 1.3, 1.3, 1.4]}, "seebeck_mass_in_electron_masses": {"300 K": [7.8, 7.8, 7.9, 7.4], "600 K": [6.0, 6.0, 6.0, 5.6], "900 K": [5.0, 5.0, 5.0, 4.8]}, "highest_power_factor_over_relaxation_time_1e10_W_per_m_K2_s": {"300 K": 68, "600 K": 100, "900 K": 130}, "doping_at_that_power_factor_per_cm3": {"300 K": 9e+20, "600 K": 1e+21, "900 K": 1e+21}, "seebeck_coefficient_at_that_power_factor_microvolt_per_K": {"300 K": -177, "600 K": -218, "900 K": -248}, "gap_of_these_bands_eV": 0.58}, "ground_state": {"method": "r²SCAN", "program": "dft", "energy_above_hull_meV_per_atom": 0, "magnetic_order": "none"}, "notes_on_the_results": {"notes": ["The bands are r²SCAN's, corrected by a fit to HSE06's own levels at 46 k-points. Near the edges the fit misses a point that is left out of it by about 18 meV, on average.", "The bands have a gap of 0.58 eV, against a gap of 0.17 eV in r²SCAN with spin–orbit coupling.", "Within 0.3 eV of their bottom, the conduction bands have minima at H (one valley), at a point near k = (0.36, 0.24, 0.01) (12 valleys, 0.03 eV higher), at a point near k = (0.5, 0.5, 0.31) (2 valleys, 0.05 eV higher), at Γ (one valley, shared by 2 bands, 0.07 eV higher) and further off at other points. Here k is in the reciprocal axes of the conventional cell. Near the conduction band's bottom the fit misses one of HSE06's own levels by 47 meV, so a valley there may be only the fit's, and the electrons' masses and coefficients may be well off. Valleys with a barrier of under 15 meV between them count as one.", "The undoped crystal's own electrons and holes change the coefficient by 10 μV/K or more up to 10¹⁸ per cm³ at 600 K and up to 10¹⁹ at 900 K, and the second set's often at heavier doping and lower temperature too. Those values, of which some even have their sign reversed, hang on the gap, and on giving electrons and holes the same relaxation time.", "The undoped values hang on the gap, and the coefficient above all on the assumption that electrons and holes have the same relaxation time. At 300 K the gap is too wide for the sums to give them.", "The highest power factor is sought among the dopings of 10¹⁷ to 10²¹ per cm³ that give the coefficient the carriers' own sign, and leave the Fermi level within 0.5 eV of the gap. At 600 and 900 K it is still rising at one of those limits.", "The remaining notes are on the crystal's structure and ground state.", "In r²SCAN, a gap as narrow as this crystal's is often half the real one, or less."]}, "run_times": {"this_property": ["r²SCAN+SOC single point with band energies, 11 runs (16 atoms, 4×4×4 k-mesh): from 12 s (bands at 4 k-points) to 44 s (bands at 56 k-points) on 16 vCPUs (AMD EPYC), summing to 5.5 min.", "Gaussian-process model of a hybrid's correction to the bands, 4 runs: 1 to 2 s each on 4 vCPUs (AMD EPYC), summing to 6 s.", "HSE06+SOC single point with band energies, 7 runs (16 atoms, 3×3×3 k-mesh, bands at 6 k-points, light settings): 94 s to 2.0 min each on 32 vCPUs (AMD EPYC), summing to 12 min.", "BoltzTraP2, band interpolation and Boltzmann transport (16 atoms, 7 bands, 330 irreducible k-points): 7 s on 4 vCPUs (AMD EPYC).", "BoltzTraP2, band interpolation and search for valleys (16 atoms, 7 bands, 330 irreducible k-points): 7 s on 4 vCPUs (AMD EPYC).", "Together these used 7.9 vCPU-hours."]}}